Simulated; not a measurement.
{"formula": "Sr3HoRhO6", "space_group": "R-3c", "property": "Bader charges", "method": {"name": "r²SCAN, with Bader's analysis of the density", "program": "our DFT code", "known_error": "In our tests on ten compounds of lanthanides with 4f in the core, our DFT code's charge on the lanthanide was 0.03 to 0.08 e higher than VASP's, and no other element's differed by more."}, "notes": ["A Bader charge is not an oxidation state: in a salt it's usually smaller, and in an alloy it also counts how the atoms share the space.", "Our own script averages the atoms' charges, and gives any maximum of the density on a bond between two like atoms of a non-metal or metalloid to those atoms.", "The remaining notes are on the crystal's structure and ground state.", "Ho is calculated as trivalent, with its 4f electrons held in the core, so their moment and levels are left out. Its PAW file is pslibrary's, regenerated with an added f projector that was set by agreement with VASP.", "The gap in r²SCAN is usually too narrow, but the 4f levels that are left out, above all Pr's and Tb's, can really lie inside a wide gap, and make the real one narrower still."], "structure": {"cell": {"a": 9.77, "c": 11.289}, "sites": [["Sr", "18e", 0.3694, 0, 0.25], ["Ho", "6a", 0, 0, 0.25], ["Rh", "6b", 0, 0, 0], ["O", "36f", 0.022, 0.1782, 0.387]], "relaxed_in": "r²SCAN", "starting_structure": "a calculated one from the Materials Project"}, "values": {"mean_charges_e": {"Sr": 1.58, "Ho": 2.04, "Rh": 1.18, "O": -1.33}, "mean_basin_volumes_Å3": {"Sr": 16.2, "Ho": 13.6, "Rh": 11.5, "O": 13.7}}, "ground_state": {"method": "r²SCAN", "program": "our DFT code", "energy_above_hull_meV_per_atom": 0, "magnetic_order_without_4f_moments": "none"}, "run_times": {"this_property": ["Our DFT code, r²SCAN single point with Bader charges (22 atoms, 128 k-points): 31 s on 4 vCPUs (AMD EPYC)."]}}